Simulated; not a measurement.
{"formula": "CuZrTiSe4", "space_group": "Imma", "property": "magnetic ground state among collinear orders", "method": {"name": "r²SCAN", "program": "dft", "known_error": "On metals with no moment on V to Ni or in an f shell in our tests, it told rightly whether a magnet has a net moment or is an antiferromagnet in 4 of 7, gave moments to 7 of 18 that have no magnetic order, and made weak magnets' moments several times too large. Its competing phases and elements may have used any of our builds. Put on one zero, their energies agreed within 0.13 meV per atom in nine of ten, but about one magnetic run in fifty ended in another state."}, "notes": ["The moments are spins alone, and a site's is that within a sphere whose radius is about 0.4 of its atom's shortest bond.", "The polarisation is averaged over about 0.1 eV.", "Without a U, r²SCAN can turn an insulating sulfide or selenide with moments into a metal, as r²SCAN did GaV₄S₈ in our tests, though most such metals had no gap in HSE06 either.", "r²SCAN can give a metal moments that are too large, or that the real one lacks, and can choose the wrong order."], "caution": "Some of these results are doubtful; see the notes after them.", "values": {"magnetic_order": "ferromagnetic", "kind_of_order_is_decided_in_this_method": true, "net_moment_μB_per_formula_unit": 0.95, "magnetisation_T": 0.071, "site_moments_μB": {"Zr": 0.08, "Ti": 0.72}, "spin_polarisation_at_fermi_level_percent": 81, "list_of_orders": [{"order": "parallel spins", "energy_meV_per_magnetic_atom": 0}, {"order": "spins opposed in none of the Ti–Ti pairs at 3.78 Å and half at 6.59 Å", "energy_meV_per_magnetic_atom": 5.4}, {"order": "spins opposed in all of the Ti–Ti pairs at 3.78 Å and half at 6.59 Å", "energy_meV_per_magnetic_atom": 13.1}, {"order": "spins opposed in half of the Ti–Ti pairs at 3.78 Å and 1/4 at 6.59 Å", "energy_meV_per_magnetic_atom": 15.1}]}, "structure": {"cell": {"a": 7.563, "b": 7.647, "c": 10.735}, "sites": [["Cu", "4e", 0, 0.25, 0.6301], ["Zr", "4a", 0, 0, 0], ["Ti", "4c", 0.25, 0.25, 0.25], ["Se", "8h", 0, 0.0125, 0.2507], ["Se", "8i", 0.25, 0.25, 0.4941]], "relaxed_in": "r²SCAN", "starting_structure": "a calculated one from the Alexandria database"}, "ground_state": {"method": "r²SCAN", "program": "dft", "energy_above_hull_meV_per_atom": 30}, "notes_on_the_results": {"notes": ["By their coarse meshes of k-points, the list's energies can be several meV off.", "This is the lowest state found from nine collinear starts. The list's distances and energies, per Ti, are from rougher runs with fewer k-points, on the structure relaxed from parallel spins. With the full k-points, and relaxed only where that promised a gain, the best other state lies 6.8 meV per Ti higher. The list leaves out further states, from +16.1 up."]}}